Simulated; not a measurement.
{"formula": "ScZrIn", "space_group": "P6_3/mmc", "property": "magnetic moments under pressure", "method": {"name": "r²SCAN, from cells of slightly less and more volume with the shape and atoms relaxed, at 0 K", "program": "dft", "known_error": "In our tests of r²SCAN on three strongly magnetic metals, the net moment's fall with pressure was within 12% of the measured one in two of them, but three times too small in YFe₂, and in 29 crystals whose d ln m/d ln V was 1 or more, another meta-GGA found no magnetic order in half, and typically differed by a factor of two in the rest."}, "notes": ["The remaining notes are on the crystal's structure and ground state.", "r²SCAN can give a metal moments that are too large, or that the real one lacks, and can choose the wrong order."], "caution": "The crystal's structure or ground state is in some doubt; see the notes after the results.", "values": {"log_moment_slope_with_log_volume": 1.17, "hydrostatic_bulk_modulus_GPa": 83.8}, "structure": {"cell": {"a": 5.029, "c": 6.224}, "sites": [["Sc", "2c", "1/3", "2/3", 0.25], ["Zr", "2a", 0, 0, 0], ["In", "2d", "1/3", "2/3", 0.75]], "relaxed_in": "r²SCAN", "starting_structure": "a calculated one from the Alexandria database"}, "ground_state": {"method": "r²SCAN", "program": "dft", "energy_above_hull_meV_per_atom": 1, "magnetic_order": "antiferromagnetic"}, "notes_on_the_results": {"notes": ["With 2% less and more volume (steps of 0.02 in ln V), and the shape and atoms relaxed, in the same magnetic order, the pressure changes by +1.74 and −1.61 GPa, which is a bulk modulus of 83.8 GPa. Each 1% of volume changes a by 0.30% and c by 0.39%.", "The integral of the spin density's size, which is 0.50 μB per atom, changes by −2.35% when squeezed and by +2.33% when stretched, so d ln m/d ln V is 1.17.", "The remaining notes are on the crystal's structure and ground state.", "A non-collinear magnetic order, of which none was calculated, is likely to be lower.", "In its magnetic order, a distortion strains the crystal by up to 0.8%, which is averaged out in the structure that is given."]}, "run_times": {"this_property": ["r²SCAN relaxation in a fixed cell, 8 runs (12 atoms, 336 k-points, spin-polarised): from 22 s to 1.8 min (both of those: 1 step) on 16 vCPUs, summing to 6.9 min."]}}